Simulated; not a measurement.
{"formula": "K4RuH6", "space_group": "R-3c", "property": "spin–orbit splittings at the band edges", "method": {"name": "r²SCAN with spin–orbit coupling", "program": "dft", "known_error": "In our tests on 11 semiconductors with no atom heavier than tellurium, r²SCAN's split-off energies were typically 5% under the measured ones (in Carrier and Wei, arXiv:cond-mat/0403409), while its gaps are usually too narrow, and its spin splittings have had only one test against measurement (Sakano et al., arXiv:1205.3005)."}, "notes": ["The bands, and so the gap, were made self-consistent with spin–orbit coupling, with no atom moved.", "The crystal has an inversion, which with time reversal keeps every level twofold, so no band's spins are split.", "The remaining notes are on the crystal's structure and ground state.", "The gap in r²SCAN is typically 20 to 30% too narrow, by our tests."], "values": {"r²SCAN_gap_without_the_coupling_eV": 1.28, "r²SCAN_gap_with_the_coupling_eV": 1.22, "valence_top_at": "Γ", "conduction_bottom_at": "Γ", "valence_spin_splitting_meV": 0, "valence_spin_splitting_coefficient_α_eV_Å": 0, "conduction_spin_splitting_meV": 0, "conduction_spin_splitting_coefficient_α_eV_Å": 0}, "structure": {"cell": {"a": 10.131, "c": 12.896}, "sites": [["K", "6a", 0, 0, 0.25], ["K", "18e", 0.3711, 0, 0.25], ["Ru", "6b", 0, 0, 0], ["H", "36f", 0.0191, 0.1514, 0.4216]], "relaxed_in": "r²SCAN", "starting_structure": "a calculated one from the Alexandria database"}, "ground_state": {"method": "r²SCAN", "program": "dft", "energy_above_hull_meV_per_atom": 17, "magnetic_order": "none"}, "notes_on_the_results": {"notes": ["Without the coupling, the valence edge at Γ has three levels within 91 meV. With it, the second pair of levels there lies 162 meV lower than the first, and the third 214 meV lower. The closest fit to one threefold level has a split-off energy of 170 meV, with the reverse of the coupling's sign in p orbitals. That doesn't count as a value, since without the coupling another level lies only 216 meV beyond them, and may be among those pairs.", "Without the coupling, the conduction edge isn't a threefold level that lies clear of the other bands, so it gets no split-off energy."]}, "run_times": {"this_property": ["r²SCAN+SOC single point with band energies (22 atoms, 32 k-points, with a search for the band edges over many further k-points): 16 s on 16 vCPUs (Intel Xeon)."]}}